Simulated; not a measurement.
{"formula": "Al2Mo3O12", "space_group": "P2_1/c", "property": "relaxed structure and ground state", "method": {"name": "revPBE+D3", "program": "dft", "in_general": "The crystal is relaxed with density functional theory in a plane-wave PAW code, using revPBE+D3, with spin. That is revPBE, a GGA functional, with the D3(BJ) correction for dispersion forces. DFT starts from a learned potential's guess (PET-MAD or PET-OMat) where that lies near the starting structure, and from the starting structure too where the guess goes far. A few collinear magnetic orders are tried wherever a moment survives, and the relaxation keeps the starting symmetry unless such an order lowers it. All this is at 0 K, for perfectly ordered crystals, without zero-point energy, spin–orbit coupling or a Hubbard U."}, "caution": "Some of these results are doubtful; see the notes after them.", "structure": {"cell": {"a": 15.396, "b": 8.969, "c": 15.316, "beta": 109.46}, "sites": [["Al", "4e", 0.0425, 0.041, 0.1736], ["Al", "4e", 0.185, 0.0248, 0.5671], ["Al", "4e", 0.32, 0.5333, 0.4392], ["Al", "4e", 0.4134, 0.5122, 0.8106], ["Mo", "4e", 0.0204, 0.7444, 0.0181], ["Mo", "4e", 0.1389, 0.1292, 0.7774], ["Mo", "4e", 0.2102, 0.6323, 0.8593], ["Mo", "4e", 0.246, 0.1117, 0.1063], ["Mo", "4e", 0.3864, 0.6125, 0.2358], ["Mo", "4e", 0.4868, 0.2467, 0.4948], ["O", "4e", -0.0058, 0.6084, 0.5823], ["O", "4e", 0.0277, 0.6909, 0.4104], ["O", "4e", 0.0539, 0.5029, 0.2794], ["O", "4e", 0.0691, 0.112, 0.5039], ["O", "4e", 0.0934, 0.1875, 0.2664], ["O", "4e", 0.1255, 0.6576, 0.0822], ["O", "4e", 0.118, 0.6046, 0.7544], ["O", "4e", 0.1383, 0.0736, 0.1205], ["O", "4e", 0.175, 0.0939, 0.6815], ["O", "4e", 0.1893, 0.5452, 0.9537], ["O", "4e", 0.2378, 0.1223, 0.8787], ["O", "4e", 0.2282, 0.6733, 0.376], ["O", "4e", 0.2433, 0.2091, 0.5563], ["O", "4e", 0.2696, 0.5287, 0.5361], ["O", "4e", 0.2998, 0.559, 0.1323], ["O", "4e", 0.3128, 0.5571, 0.8506], ["O", "4e", 0.3328, 0.1078, 0.216], ["O", "4e", 0.3665, 0.5444, 0.3362], ["O", "4e", 0.39, 0.6897, 0.7389], ["O", "4e", 0.4132, 0.1054, 1.0029], ["O", "4e", 0.4023, 0.6888, 0.4992], ["O", "4e", 0.4381, 0.1578, 0.3872], ["O", "4e", 0.4923, 0.5378, 0.236], ["O", "4e", 0.499, 0.621, 0.912]], "relaxed_in": "revPBE+D3", "starting_structure": "a measured one from the Crystallography Open Database", "before_relaxation": {"space_group": "P2_1/c", "cell": {"a": 15.425, "b": 9.044, "c": 15.38, "beta": 109}, "sites": [["Al", "4e", 0.05, 0.046, 0.177], ["Al", "4e", 0.179, 0.029, 0.562], ["Al", "4e", 0.313, 0.526, 0.432], ["Al", "4e", 0.42, 0.521, 0.811], ["Mo", "4e", 0.018, 0.745, 0.0154], ["Mo", "4e", 0.1318, 0.122, 0.7738], ["Mo", "4e", 0.2194, 0.626, 0.8663], ["Mo", "4e", 0.2563, 0.111, 0.113], ["Mo", "4e", 0.3805, 0.618, 0.2335], ["Mo", "4e", 0.4888, 0.247, 0.4923], ["O", "4e", 0.0095, 0.608, 0.5897], ["O", "4e", 0.0155, 0.68, 0.4064], ["O", "4e", 0.046, 0.501, 0.2805], ["O", "4e", 0.0737, 0.128, 0.5022], ["O", "4e", 0.0958, 0.19, 0.2648], ["O", "4e", 0.1197, 0.646, 0.0667], ["O", "4e", 0.1236, 0.599, 0.7616], ["O", "4e", 0.1482, 0.069, 0.1282], ["O", "4e", 0.1676, 0.083, 0.6779], ["O", "4e", 0.2013, 0.528, 0.9563], ["O", "4e", 0.2314, 0.105, 0.8707], ["O", "4e", 0.2307, 0.683, 0.3892], ["O", "4e", 0.2506, 0.208, 0.5708], ["O", "4e", 0.2727, 0.515, 0.5369], ["O", "4e", 0.2946, 0.57, 0.1326], ["O", "4e", 0.3225, 0.557, 0.8495], ["O", "4e", 0.3445, 0.098, 0.2175], ["O", "4e", 0.3562, 0.563, 0.3312], ["O", "4e", 0.397, 0.697, 0.7363], ["O", "4e", 0.4036, 0.115, 0.986], ["O", "4e", 0.4073, 0.673, 0.5047], ["O", "4e", 0.4471, 0.139, 0.3917], ["O", "4e", 0.4817, 0.52, 0.2317], ["O", "4e", 0.498, 0.642, 0.9096]]}}, "values": {"volume_Å3_per_atom": 14.66, "density_g_per_cm3": 3.56, "formation_energy_eV_per_atom": -2.175, "band_gap_eV": 3.79, "least_direct_gap_eV": 3.81, "magnetic_order": "none"}, "measured": ["The calculation began from the structure of COD 1530062 (Harrison et al., Journal of Solid State Chemistry, 1988)."], "notes_on_the_results": {"notes": ["Relaxed Al₂Mo₃O₁₂: space group P2_1/c, 136 atoms in the primitive cell, 14.66 Å³ per atom, 3.56 g/cm³", "Neighbours: Al1, Al2, Al3 and Al4 have 6 O at 1.87 to 1.94 Å [AlO₆ octahedron, angles 87 to 95°]. Mo1, Mo2, Mo3, Mo4, Mo5 and Mo6 have 4 O at 1.76 to 1.79 Å [MoO₄ tetrahedron, angles 107 to 113°]. O1, O2, O3, O4, O5, O6, O7, O8, O9, O10, O11, O12, O13, O14, O15, O16, O17, O18, O19, O20, O21, O22, O23 and O24 have 1 Mo at 1.76 to 1.79 Å and 1 Al at 1.87 to 1.94 Å (Mo–O–Al 131 to 169°). The shortest Al–Mo distance is 3.37 Å.", "Formation energy: −2.175 eV per atom, from fcc Al (space group Fm-3m), bcc Mo (space group Im-3m) and O₂ molecules.", "D3's coefficients for Mo aren't steady in this crystal. As its lengths go from 85% to 102%, their change moves D3's energy by 84 meV per atom, by the program s-dftd3. In our tests of HSE06+D3, crystals in which it moved by over 8 meV per atom typically came out 2% larger in volume than in r²SCAN+rVV10, and others 3% smaller. So this cell and its energy may be false.", "Magnetism: no moments survive from a start with parallel spins.", "Band gap (revPBE+D3): 3.79 eV, indirect, from the zone-boundary point k = (0.5, 0, 0) to the zone-boundary point k = (0, 0.5, 0.5). The least direct gap is 3.81 eV, at the zone-boundary point k = (0.5, 0, 0). Here k is in the reciprocal axes of the conventional cell."], "on_the_method": {"caveats": ["D3's coefficients for Mo aren't steady in this crystal. As its lengths go from 85% to 102%, their change moves D3's energy by 84 meV per atom, by the program s-dftd3. In our tests of HSE06+D3, crystals in which it moved by over 8 meV per atom typically came out 2% larger in volume than in r²SCAN+rVV10, and others 3% smaller. So this cell and its energy may be false.", "D3's coefficients change steeply with this crystal's size, which may have given it a false cell, energy, modulus or magnetic order."]}}, "run_times": {"this_calculation": ["The learned potential PET-MAD, first guess at the structure, which DFT may not use (136 atoms): 55 s on 4 vCPUs (AMD EPYC).", "revPBE+D3 single point, 2 runs (136 atoms): 48 s (24 k-points) and 71 s (9 k-points, spin-polarised) on 16 vCPUs (AMD EPYC).", "revPBE+D3 relaxation (136 atoms, 9 k-points, 6 steps): 51 s on 16 vCPUs (AMD EPYC).", "revPBE+D3 single point with band energies, 3 runs (136 atoms, 9 k-points): from 38 s (bands at 10 k-points) to 88 s (bands at 40 k-points) on 16 vCPUs, summing to 3.4 min.", "s-dftd3, D3 dispersion energies at several volumes (136 atoms): 1 s on 4 vCPUs (AMD EPYC).", "Together these used 1.7 vCPU-hours."]}}